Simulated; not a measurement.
{"material": "amorphous SiO₂/largely crystalline HfO₂ with an oxide layer of 75% Sr and 25% Sc", "family": "dipole layers between amorphous silica and largely crystalline hafnia", "design": {"dopant": "Sc", "codopant": "Sr", "share": 75}, "added_cations_1e14_per_cm2": {"Sc": 1.81, "Sr": 5.44}, "method": "Learned potentials made this structure. NEP89 quenched the two films, and PET-MAD relaxed them, and then, with every mass set to 25 u, melted the middle of the stack at 5000 K, held it at 3200 K for 4.5 ps, cooled it to 1400 K in 9 ps and then to 100 K, and relaxed it. r²SCAN at 500 eV (PAW, Γ point, dipole correction) then relaxed it for up to 12 steps, towards 0.12 eV/Å. Atoms tagged 0 stayed where the potentials put them, and those tagged 2 moved as one body. The undoped stacks' and crystalline oxides' values were calculated beforehand in the DFT code, with the same PAW files. A threshold shift is the vacuum step of a blank, which is the same stack with a layer of HfO₂, less this stack's.", "check_against_measurements": "This method missed its check: for six elements, differences between mean shifts were 0.32 V off, where 0.25 was allowed and predicting no change gives 0.44. That supports a large change's direction, and not its size. The other quantities are unchecked. Measured with Sc alone, in other stacks: −0.05 V for a whole film of its oxide, with fixed charge taken out (Adachi et al., ECS Transactions 11(4), 157, 2007). Measured with Sr alone, in other stacks: the most negative of five caps of unknown dose (Kirsch et al., Applied Physics Letters, 2008), whose shifts were 0.25 to 0.6 V in size (Sivasubramani et al., VLSI Symposium 2007).", "limits": "There is no silicon channel, gate metal or fixed charge, and the layer was put at the interface by hand. The potentials have no explicit long-range electrostatics. PET-MAD's energies favour large dipoles more than r²SCAN's do, so it probably exaggerates differences between layers. The slab's free faces can set its gap. The melt's height is fixed by an assumed volume for each oxide, which the added thickness mostly repeats.", "note": "This is one small glass. Its step scatters from glass to glass by 0.6 to 1.2 V, depending on the layer, so only the mean of many is a prediction. A state's shares are as the DFT code divides it among the atoms, and another division would give other shares.", "zero_of_the_shifts": "The blank only adds HfO₂ to HfO₂, which should shift nothing, yet its vacuum step lies 0.26 ± 0.05 V from that of the stack with no layer, for an unknown cause. So the zero of these shifts is unsure by about that much, and those from the blank were mostly more negative than the measured ones.", "threshold_shift_of_all_cells_V": {"mean": -0.955, "standard_error": 0.077, "cells": 127, "mean_from_the_stack_with_no_layer": -0.691}, "r2SCAN": {"vacuum_step_hafnia_less_silica_eV": -0.832, "slab_gap_eV": 4.399, "highest_filled_state_shares": {"Si": 0.04, "O": 0.95, "Hf": 0.0, "Sr": 0.01, "Sc": 0.0}, "lowest_empty_state_shares": {"Si": 0.05, "O": 0.52, "Hf": 0.24, "Sr": 0.14, "Sc": 0.05}, "threshold_shift_V": -0.648, "largest_force_left_eV_per_angstrom": 0.094, "dopants": {"Sc": {"effective_coordination_number": 3.9, "oxygen_bond_angstrom": 2.019, "share_of_its_oxygens_on_Si": 0.62, "share_of_its_oxygens_on_Hf": 0.25}, "Sr": {"effective_coordination_number": 5.08, "oxygen_bond_angstrom": 2.554, "share_of_its_oxygens_on_Si": 0.68, "share_of_its_oxygens_on_Hf": 0.36}}, "Si_O_Si_bridges": 42, "oxygens_on_one_Si": 13, "O_O_bonds": 0}, "structure_from_the_learned_potentials": {"cell_angstrom": [10.5, 10.5, 29.0], "elements": "Si O Si O O O O O O Si O O Si O O O Si O O O Si O O O Si O O O O O Si O Si Si Si Si Si Si O O O O O Si Si O O O Si O O Si O Si Si O O Si O Si O O O O Si O O O O O Si O O Hf O O O O O O O O Hf Hf O Hf O O Hf O O O O O O O O O Hf Hf Hf Hf Hf Hf Hf O Hf O O O O O Hf Hf Hf Hf O O O Hf O O O Hf O O O Hf O O O O O Hf Hf O O O O Hf O Hf O O Sr Sr O O Sc O Sr O Sr Sr Sr O O O O Sc O", "tags": "00101001100001000111111100000101000011100011011011010110011001000110111021122122111211212121211222121211122111121121221122221122221212211212122111111111111111111", "positions_angstrom": [[4.132, 8.754, 5.96], [2.688, 8.373, 5.259], [9.235, 6.557, 16.468], [7.721, 10.191, 6.322], [7.739, 8.061, 12.533], [3.812, 10.216, 6.568], [1.936, 1.716, 6.079], [3.378, 2.684, 10.688], [3.002, 7.269, 12.505], [5.612, 3.394, 6.672], [0.353, 2.418, 8.169], [10.269, 0.332, 6.675], [8.254, 7.881, 8.496], [0.286, 7.004, 12.382], [8.756, 3.938, 7.931], [3.432, 5.638, 8.379], [9.342, 2.672, 8.762], [1.533, 0.789, 10.463], [0.526, 9.657, 14.238], [8.011, 3.175, 9.911], [4.013, 6.779, 11.32], [3.767, 5.199, 11.276], [9.707, 4.156, 13.304], [1.265, 6.549, 9.914], [0.407, 1.832, 6.63], [3.043, 1.366, 8.348], [9.001, 9.326, 8.479], [4.945, 4.82, 6.249], [0.233, 7.231, 5.58], [7.985, 5.572, 16.075], [9.237, 6.753, 6.019], [3.622, 7.637, 9.986], [8.638, 3.799, 6.304], [2.546, 6.866, 9.004], [3.883, 5.871, 6.824], [1.753, 7.31, 6.106], [1.621, 6.546, 13.104], [5.602, 0.226, 10.93], [3.993, 0.118, 10.595], [9.83, 2.774, 5.803], [2.514, 5.866, 5.928], [5.71, 3.415, 8.277], [10.219, 2.753, 10.362], [0.281, 1.553, 11.288], [7.04, 8.724, 6.102], [6.101, 1.347, 9.887], [1.032, 2.273, 12.599], [8.46, 1.379, 8.284], [6.458, 2.925, 9.675], [9.856, 0.351, 11.778], [4.424, 7.41, 6.849], [6.903, 7.976, 11.195], [5.634, 8.903, 5.298], [4.32, 3.701, 11.557], [0.712, 3.684, 13.439], [9.16, 6.843, 7.642], [8.917, 5.226, 5.591], [3.02, 1.28, 9.97], [5.598, 7.042, 11.638], [3.354, 1.25, 6.78], [6.888, 8.104, 7.624], [1.79, 4.905, 13.145], [7.098, 3.296, 6.007], [4.581, 2.198, 6.268], [8.854, 0.055, 7.434], [7.922, 7.327, 10.003], [6.341, 9.329, 10.528], [1.863, 7.658, 7.726], [4.468, 3.283, 13.118], [5.886, 0.499, 12.505], [0.62, 8.297, 15.125], [8.114, 7.74, 5.356], [9.14, 1.676, 23.687], [6.304, 1.615, 17.53], [7.836, 5.278, 20.069], [6.331, 1.674, 23.737], [9.141, 5.179, 23.685], [0.388, 10.122, 19.062], [1.401, 3.425, 21.926], [3.896, 8.675, 23.688], [2.671, 1.712, 20.057], [8.646, 7.418, 17.737], [1.408, 5.402, 18.518], [10.435, 10.423, 23.314], [7.901, 0.115, 17.909], [3.934, 3.352, 19.436], [3.891, 1.681, 23.683], [5.119, 5.026, 19.298], [7.768, 1.676, 22.214], [7.867, 1.675, 20.165], [3.932, 6.924, 21.728], [2.232, 3.487, 18.042], [9.147, 8.677, 23.688], [5.214, 1.701, 19.461], [6.512, 1.732, 15.528], [3.888, 5.179, 23.689], [6.33, 5.174, 23.738], [3.926, 3.432, 21.728], [6.172, 4.993, 17.4], [5.185, 6.926, 23.314], [6.731, 8.809, 17.619], [2.52, 5.177, 22.212], [8.754, 3.45, 19.616], [9.131, 6.824, 19.656], [4.37, 6.955, 19.524], [6.651, 3.426, 21.925], [10.438, 6.926, 23.31], [5.873, 6.949, 17.921], [10.218, 4.855, 19.42], [6.884, 8.709, 15.704], [0.02, 5.613, 16.828], [9.177, 3.424, 21.731], [1.707, 8.685, 18.434], [1.376, 1.442, 18.352], [7.768, 5.176, 22.214], [4.264, 10.394, 19.545], [9.18, 10.424, 21.73], [1.081, 5.176, 23.735], [8.259, 8.689, 20.011], [9.028, 0.096, 19.566], [1.081, 1.675, 23.741], [6.337, 8.677, 23.74], [6.654, 10.425, 21.922], [5.18, 3.426, 23.312], [5.409, 8.724, 19.589], [5.359, 10.341, 17.622], [6.656, 6.927, 21.927], [5.188, 10.424, 23.312], [1.404, 10.426, 21.926], [3.931, 10.422, 21.731], [0.527, 7.222, 19.226], [9.181, 6.927, 21.728], [1.079, 3.139, 14.913], [2.523, 8.677, 22.214], [2.517, 1.676, 22.215], [10.104, 2.047, 19.059], [2.67, 5.12, 20.092], [1.407, 6.928, 21.92], [1.089, 8.654, 16.594], [10.431, 3.424, 23.314], [0.686, 1.241, 16.532], [7.773, 8.676, 22.215], [1.088, 8.674, 23.737], [2.914, 8.655, 20.105], [9.746, 5.236, 10.919], [8.409, 9.87, 13.85], [7.638, 3.364, 17.862], [2.89, 6.882, 18.106], [5.153, 1.576, 14.034], [5.793, 3.74, 10.905], [6.547, 6.749, 14.37], [1.634, 7.123, 14.623], [0.747, 8.872, 10.994], [9.319, 3.433, 15.876], [3.37, 3.859, 15.547], [2.8, 10.43, 18.135], [9.597, 7.612, 15.248], [5.276, 5.253, 15.73], [3.4, 1.29, 14.858], [1.488, 1.032, 14.779], [4.936, 3.229, 17.484]]}, "structure_after_r2SCAN": {"cell_angstrom": [10.5, 10.5, 29.0], "elements": "Si O Si O O O O O O Si O O Si O O O Si O O O Si O O O Si O O O O O Si O Si Si Si Si Si Si O O O O O Si Si O O O Si O O Si O Si Si O O Si O Si O O O O Si O O O O O Si O O Hf O O O O O O O O Hf Hf O Hf O O Hf O O O O O O O O O Hf Hf Hf Hf Hf Hf Hf O Hf O O O O O Hf Hf Hf Hf O O O Hf O O O Hf O O O Hf O O O O O Hf Hf O O O O Hf O Hf O O Sr Sr O O Sc O Sr O Sr Sr Sr O O O O Sc O", "tags": "00101001100001000111111100000101000011100011011011010110011001000110111021122122111211212121211222121211122111121121221122221122221212211212122111111111111111111", "positions_angstrom": [[4.132, 8.754, 5.96], [2.688, 8.373, 5.259], [9.032, 7.059, 16.206], [7.721, 10.191, 6.322], [7.684, 8.308, 12.505], [3.812, 10.216, 6.568], [1.936, 1.716, 6.079], [3.365, 2.803, 10.608], [3.004, 7.403, 12.439], [5.612, 3.394, 6.672], [0.353, 2.418, 8.169], [10.269, 0.332, 6.675], [8.254, 7.881, 8.496], [0.222, 7.287, 12.202], [8.756, 3.938, 7.931], [3.432, 5.638, 8.379], [9.342, 2.672, 8.762], [1.507, 0.921, 10.461], [0.551, 9.96, 13.905], [8.009, 3.145, 9.905], [4.009, 6.892, 11.267], [3.782, 5.315, 11.204], [9.612, 4.331, 13.114], [1.274, 6.544, 9.904], [0.407, 1.832, 6.63], [3.043, 1.366, 8.348], [9.001, 9.326, 8.479], [4.945, 4.82, 6.249], [0.233, 7.231, 5.58], [7.756, 6.128, 15.794], [9.237, 6.753, 6.019], [3.63, 7.7, 9.908], [8.638, 3.799, 6.304], [2.546, 6.866, 9.004], [3.883, 5.871, 6.824], [1.753, 7.31, 6.106], [1.536, 6.784, 12.932], [5.558, 0.295, 10.931], [3.943, 0.205, 10.643], [9.83, 2.774, 5.803], [2.514, 5.866, 5.928], [5.71, 3.415, 8.277], [10.249, 2.927, 10.301], [0.25, 1.714, 11.234], [7.04, 8.724, 6.102], [6.044, 1.399, 9.876], [0.954, 2.435, 12.565], [8.46, 1.379, 8.284], [6.454, 2.954, 9.673], [9.737, 0.551, 11.609], [4.424, 7.41, 6.849], [6.881, 8.101, 11.17], [5.634, 8.903, 5.298], [4.311, 3.815, 11.482], [0.63, 3.913, 13.305], [9.16, 6.843, 7.642], [8.917, 5.226, 5.591], [3.008, 1.366, 9.969], [5.584, 7.171, 11.614], [3.354, 1.25, 6.78], [6.888, 8.104, 7.624], [1.656, 5.137, 12.897], [7.098, 3.296, 6.007], [4.581, 2.198, 6.268], [8.854, 0.055, 7.434], [7.916, 7.39, 10.014], [6.288, 9.414, 10.457], [1.863, 7.658, 7.726], [4.4, 3.412, 13.038], [5.864, 0.584, 12.497], [0.571, 8.647, 14.859], [8.114, 7.74, 5.356], [8.984, 2.276, 23.411], [6.222, 2.187, 17.433], [7.701, 5.872, 19.782], [6.175, 2.274, 23.462], [8.985, 5.779, 23.409], [0.277, 10.698, 18.82], [1.245, 4.025, 21.65], [3.74, 9.275, 23.412], [2.502, 2.292, 19.789], [8.474, 7.952, 17.471], [1.268, 5.975, 18.228], [10.279, 11.023, 23.038], [7.804, 0.685, 17.666], [3.774, 3.93, 19.192], [3.735, 2.281, 23.407], [4.972, 5.606, 19.075], [7.612, 2.276, 21.938], [7.726, 2.282, 19.872], [3.776, 7.524, 21.453], [2.087, 4.044, 17.766], [8.991, 9.277, 23.412], [5.059, 2.279, 19.292], [6.396, 2.269, 15.419], [3.732, 5.779, 23.413], [6.174, 5.774, 23.463], [3.77, 4.032, 21.452], [6.01, 5.551, 17.189], [5.029, 7.525, 23.038], [6.621, 9.379, 17.468], [2.364, 5.777, 21.936], [8.656, 4.058, 19.354], [9.01, 7.407, 19.388], [4.217, 7.53, 19.261], [6.495, 4.026, 21.649], [10.282, 7.526, 23.034], [5.701, 7.53, 17.656], [10.123, 5.462, 19.235], [6.739, 9.331, 15.542], [-0.22, 6.082, 16.602], [9.021, 4.024, 21.455], [1.58, 9.269, 18.151], [1.234, 2.006, 18.072], [7.612, 5.776, 21.938], [4.112, 10.967, 19.297], [9.024, 11.024, 21.454], [0.925, 5.776, 23.46], [8.11, 9.284, 19.707], [8.924, 0.698, 19.308], [0.925, 2.274, 23.466], [6.181, 9.277, 23.464], [6.498, 11.025, 21.646], [5.024, 4.026, 23.036], [5.267, 9.289, 19.373], [5.253, 10.928, 17.462], [6.5, 7.527, 21.652], [5.032, 11.024, 23.036], [1.248, 11.026, 21.65], [3.775, 11.022, 21.455], [0.386, 7.81, 18.907], [9.025, 7.527, 21.452], [1.006, 3.491, 14.798], [2.367, 9.277, 21.938], [2.361, 2.276, 21.939], [9.963, 2.633, 18.758], [2.512, 5.704, 19.814], [1.251, 7.527, 21.644], [1.074, 9.135, 16.28], [10.275, 4.024, 23.038], [0.479, 1.6, 16.31], [7.617, 9.276, 21.939], [0.932, 9.274, 23.461], [2.764, 9.244, 19.829], [9.734, 5.368, 10.804], [8.385, 10.204, 13.7], [7.516, 3.97, 17.625], [2.752, 7.454, 17.844], [5.084, 1.742, 14.003], [5.799, 3.82, 10.87], [6.1, 7.416, 14.301], [1.501, 7.36, 14.455], [0.508, 9.069, 10.731], [9.103, 3.889, 15.61], [3.322, 4.17, 15.328], [2.676, 11.011, 17.854], [9.501, 8.107, 15.022], [5.027, 5.768, 15.568], [3.312, 1.56, 14.793], [1.404, 1.311, 14.63], [4.816, 3.765, 17.312]]}, "run_times": ["melt and quench of 2 cells with the learned potential PET-MAD, 64 runs (161 atoms): 1,983 to 5,101 s each on 4 vCPUs (AMD EPYC, Intel Xeon).", "r²SCAN relaxation, 127 runs (161 atoms): 94 to 748 s each on 16 vCPUs (AMD EPYC, Intel Xeon).", "HSE06 single point, 4 runs (161 atoms): 388 to 964 s each on 16 vCPUs (AMD EPYC, Intel Xeon)."]}